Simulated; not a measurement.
{"formula": "BaLaAu2Sb2", "space_group": "P6_3/mmc", "property": "Bader charges", "method": {"name": "r²SCAN+rVV10, with Bader's analysis of the density", "program": "our DFT code", "known_error": "In our tests on over 100 crystals, our DFT code's and VASP's mean charges of an element differed by 0.01 e in the median, and by about 0.3 e at most, in perchlorates, where our DFT code's match a calculation with all the electrons."}, "notes": ["A Bader charge is not an oxidation state: in a salt it's usually smaller, and in an alloy it also counts how the atoms share the space.", "Our own script averages the atoms' charges, and gives any maximum of the density on a bond between two like atoms of a non-metal or metalloid to those atoms.", "Electrons between the atoms, as in an electride, count as an atom's unless the density has a maximum there.", "The values leave out spin–orbit coupling."], "values": {"mean_charges_e": {"Ba": 1.32, "La": 1.67, "Au": -0.96, "Sb": -0.54}, "mean_basin_volumes_Å3": {"Ba": 28.7, "La": 21.7, "Au": 27.8, "Sb": 33.0}}, "structure": {"cell": {"a": 4.686, "c": 18.089}, "sites": [["Ba", "2a", 0, 0, 0], ["La", "2b", 0, 0, 0.25], ["Au", "4f", "1/3", "2/3", 0.1569], ["Sb", "4f", "1/3", "2/3", 0.6256]], "relaxed_in": "r²SCAN+rVV10", "starting_structure": "a calculated one, made by putting other elements into a structure from the Materials Project or the Crystallography Open Database and relaxing it with the learned potential PET-OMat"}, "ground_state": {"method": "r²SCAN+rVV10", "program": "our DFT code", "energy_above_hull_meV_per_atom": 2, "magnetic_order": "none"}, "run_times": {"this_property": ["Our DFT code, r²SCAN+rVV10 single point with Bader charges (12 atoms, 363 k-points): 17 s on 16 vCPUs (AMD EPYC)."]}}